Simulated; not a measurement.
{"formula": "Pt3Ga7", "space_group": "Im-3m", "property": "Seebeck coefficient against doping and temperature", "of": {"carriers": "holes"}, "method": {"name": "Boltzmann equation at a constant relaxation time, on HSE06's bands with spin–orbit coupling, as our own script fitted them to its levels and r²SCAN's", "program": "The DFT code and BoltzTraP2 26.3.1", "known_error": "In our tests on five undoped semimetals at 300 K, it had the wrong sign in two, and missed the measured coefficients by 8 to 79 μV/K, while it gave another, Fe₂VAl, a false gap of about 1 eV. In later tests with the DFT code on ScAs and WSi₂, whose bands overlap by over 1 eV, it had the right signs, and missed their small coefficients by up to 7 μV/K. Our only test on a doped crystal whose bands overlap by over 0.1 eV in r²SCAN was Cu₃SbSe₄, which is really a semiconductor, and there it missed measured coefficients by up to 370 μV/K."}, "notes": ["Each mass is that of one parabolic band with as many holes and the same conductivity or Seebeck coefficient. Those are of the holes alone, and count the undoped crystal's own among them.", "While one sign of carrier conducts, the coefficient depends on how the relaxation time changes with energy, and not on its length. The second set of values has scattering in proportion to the density of states, which in doped crystals missed measurements by more, nearly always falling short, and sometimes had the wrong sign. Among undoped semimetals it had the measured sign in CoSi, NbP, NbAs, TaAs and ScAs, but on r²SCAN's bands not in Fe₂VAl.", "Doping only moves the Fermi level in the static crystal's bands, which is crude at 10²¹ per cm³. Phonon drag and polarons are left out, and whether the crystal can be so doped or so heated isn't calculated."], "caution": "Some of these results are doubtful; see the notes after them.", "values": {"net_doping_per_cm3": [1e+18, 1e+19, 1e+20, 1e+21], "seebeck_coefficient_microvolt_per_K": {"300 K": [-1, -1, 0, -4], "600 K": [-1, -1, -2, -6], "900 K": [-2, -2, -2, -6]}, "seebeck_coefficient_with_scattering_by_density_of_states_microvolt_per_K": {"300 K": [-9, -9, -9, -17], "600 K": [-18, -18, -19, -27], "900 K": [-25, -25, -26, -34]}, "conductivity_over_relaxation_time_1e18_per_ohm_m_s": {"300 K": [510, 510, 510, 510], "600 K": [510, 510, 510, 500], "900 K": [500, 500, 500, 490]}, "undoped_seebeck_coefficient_microvolt_per_K": {"300 K": -1, "600 K": -1, "900 K": -2}, "undoped_seebeck_coefficient_with_scattering_by_density_of_states_microvolt_per_K": {"300 K": -9, "600 K": -18, "900 K": -25}, "undoped_conductivity_over_relaxation_time_1e18_per_ohm_m_s": {"300 K": 510, "600 K": 510, "900 K": 500}, "undoped_carriers_of_each_sign_per_cm3": {"300 K": 2.7e+21, "600 K": 2.7e+21, "900 K": 2.7e+21}, "fermi_level_below_the_valence_band_top_eV": {"300 K": [1.19, 1.19, 1.2, 1.27], "600 K": [1.19, 1.19, 1.2, 1.27], "900 K": [1.18, 1.18, 1.19, 1.26]}, "conductivity_mass_in_electron_masses": {"300 K": [0.37, 0.37, 0.37, 0.4], "600 K": [0.38, 0.38, 0.38, 0.41], "900 K": [0.39, 0.39, 0.39, 0.42]}, "seebeck_mass_in_electron_masses": {"300 K": [0.74, 0.73, 0.71, 0.54], "600 K": [0.7, 0.7, 0.69, 0.64], "900 K": [0.7, 0.7, 0.7, 0.71]}, "highest_power_factor_over_relaxation_time_1e10_W_per_m_K2_s": {"300 K": 0.0055}, "doping_at_that_power_factor_per_cm3": {"300 K": 3e+20}, "seebeck_coefficient_at_that_power_factor_microvolt_per_K": {"300 K": 0}, "overlap_of_these_bands_eV": 1.84}, "structure": {"cell": {"a": 8.797}, "sites": [["Pt", "12e", 0.3412, 0, 0], ["Ga", "12d", 0.25, 0, 0.5], ["Ga", "16f", 0.1642, 0.1642, 0.1642]], "relaxed_in": "r²SCAN", "starting_structure": "a calculated one from the Materials Project"}, "ground_state": {"method": "r²SCAN", "program": "dft", "energy_above_hull_meV_per_atom": 9, "magnetic_order": "none"}, "notes_on_the_results": {"notes": ["The bands are r²SCAN's, corrected by a fit to HSE06's own levels at 46 k-points. Near the edges the fit misses a point that is left out of it by about 5 meV, on average.", "The bands have an overlap of 1.84 eV, against an overlap of 1.56 eV in r²SCAN with spin–orbit coupling. A narrow gap or an overlap can change much with the method, and these results with it.", "Within 0.3 eV of their top, the valence bands have maxima at Γ (one valley, shared by 2 bands).", "BoltzTraP2 interpolated the bands from 510 k-points that symmetry leaves distinct, and misses further points in and around the overlap by about 5 meV.", "If the real crystal has a gap, even HSE06 may leave it too narrow or closed, since the structure was relaxed without one, which can move the bonds that set it.", "The undoped crystal's own electrons and holes change the coefficient by 10 μV/K or more up to 10²¹ per cm³ at 300 K, up to 10²¹ at 600 K and up to 10²¹ at 900 K, and the second set's often at heavier doping and lower temperature too. Those values, of which some even have their sign reversed, hang on the overlap, and on giving electrons and holes the same relaxation time.", "The undoped values hang on the overlap, and the coefficient above all on the assumption that electrons and holes have the same relaxation time.", "The highest power factor is sought among the dopings of 10¹⁷ to 10²¹ per cm³ that give the coefficient the carriers' own sign, and leave the Fermi level within 0.5 eV of the overlap. At 600 and 900 K there is no such doping. At 300 K its coefficient is under 100 μV/K in size, so the carriers' own conduction of heat would leave a poor thermoelectric."]}, "run_times": {"this_property": ["r²SCAN+SOC single point with band energies, 14 runs (20 atoms, 6×6×6 k-mesh): from 23 s (bands at 4 k-points) to 78 s (bands at 52 k-points) on 16 vCPUs (AMD EPYC), summing to 13 min.", "Gaussian-process model of a hybrid's correction to the bands, 4 runs: 1 to 2 s each on 4 vCPUs (AMD EPYC), summing to 7 s.", "HSE06+SOC single point with band energies, 7 runs (20 atoms, 3×3×3 k-mesh, bands at 6 k-points, light settings): 3.3 to 4.6 min each on 16 vCPUs (AMD EPYC), summing to 27 min.", "BoltzTraP2, band interpolation and Boltzmann transport (20 atoms, 19 bands, 510 irreducible k-points): 8 s on 4 vCPUs (AMD EPYC).", "BoltzTraP2, band interpolation and search for valleys (20 atoms, 19 bands, 510 irreducible k-points): 6 s on 4 vCPUs (AMD EPYC).", "Together these used 11 vCPU-hours."]}}